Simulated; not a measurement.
{"material": "amorphous SiO₂/largely crystalline HfO₂ with an oxide layer of 50% Ge and 50% Y", "family": "dipole layers between amorphous silica and largely crystalline hafnia", "design": {"dopant": "Y", "codopant": "Ge", "share": 50}, "added_cations_1e14_per_cm2": {"Ge": 3.63, "Y": 3.63}, "method": "Learned potentials made this structure. NEP89 quenched the two films, and PET-MAD relaxed them, and then, with every mass set to 25 u, melted the middle of the stack at 5000 K, held it at 3200 K for 4.5 ps, cooled it to 1400 K in 9 ps and then to 100 K, and relaxed it. r²SCAN at 500 eV (PAW, Γ point, dipole correction) then relaxed it for up to 12 steps, towards 0.12 eV/Å. Atoms tagged 0 stayed where the potentials put them, and those tagged 2 moved as one body. The undoped stacks' and crystalline oxides' values were calculated beforehand in the DFT code, with the same PAW files. A threshold shift is the vacuum step of a blank, which is the same stack with a layer of HfO₂, less this stack's.", "check_against_measurements": "This method missed its check: for six elements, differences between mean shifts were 0.32 V off, where 0.25 was allowed and predicting no change gives 0.44. That supports a large change's direction, and not its size. The other quantities are unchecked. No measured shift was compared for Ge. Measured with Y alone, in other stacks: −0.14 V for 0.1 nm of its oxide, and −0.22 V for 0.7 nm (Zheng et al., IEEE Transactions on Electron Devices, 2022).", "limits": "There is no silicon channel, gate metal or fixed charge, and the layer was put at the interface by hand. The potentials have no explicit long-range electrostatics. PET-MAD's energies favour large dipoles more than r²SCAN's do, so it probably exaggerates differences between layers. The slab's free faces can set its gap. The melt's height is fixed by an assumed volume for each oxide, which the added thickness mostly repeats.", "note": "This is one small glass. Its step scatters from glass to glass by 0.6 to 1.2 V, depending on the layer, so only the mean of many is a prediction. A state's shares are as the DFT code divides it among the atoms, and another division would give other shares.", "zero_of_the_shifts": "The blank only adds HfO₂ to HfO₂, which should shift nothing, yet its vacuum step lies 0.26 ± 0.05 V from that of the stack with no layer, for an unknown cause. So the zero of these shifts is unsure by about that much, and those from the blank were mostly more negative than the measured ones. This layer's mean shift is negative from the blank and positive from the stack with no layer, so the calculation doesn't show which way it moves a threshold.", "threshold_shift_of_all_cells_V": {"mean": -0.162, "standard_error": 0.073, "cells": 127, "mean_from_the_stack_with_no_layer": 0.098}, "r2SCAN": {"vacuum_step_hafnia_less_silica_eV": -1.3, "slab_gap_eV": 4.03, "highest_filled_state_shares": {"O": 0.95, "Si": 0.0, "Hf": 0.04, "Ge": 0.0, "Y": 0.0}, "lowest_empty_state_shares": {"O": 0.59, "Si": 0.02, "Hf": 0.17, "Ge": 0.18, "Y": 0.04}, "threshold_shift_V": -0.292, "largest_force_left_eV_per_angstrom": 0.081, "dopants": {"Ge": {"effective_coordination_number": 4.35, "oxygen_bond_angstrom": 1.802, "share_of_its_oxygens_on_Si": 0.31, "share_of_its_oxygens_on_Hf": 0.56}, "Y": {"effective_coordination_number": 5.06, "oxygen_bond_angstrom": 2.255, "share_of_its_oxygens_on_Si": 0.26, "share_of_its_oxygens_on_Hf": 0.68}}, "Si_O_Si_bridges": 42, "oxygens_on_one_Si": 12, "O_O_bonds": 0}, "structure_from_the_learned_potentials": {"cell_angstrom": [10.5, 10.5, 29.0], "elements": "O O O Si O O Si O O Si Si Si O O Si Si O Si O Si O Si Si Si O O Si O Si O O O Si Si O O Si O O Si O O Si O O O O O O O O O O Si O Si Si O O Si O O O O O O O O Si O O O O O O O Hf Hf Hf Hf Hf Hf O Hf O Hf O O O O Hf O Hf O O O Hf O O Hf O O O O O O Hf Hf O O O O Hf Hf O O O O O O O O O O Hf O O O O O Hf Hf Hf Hf O Hf O Hf O O O O O Hf O Ge O O Ge Y Ge O O Ge O Y Y O O Y O O O O O O", "tags": "1001000010000011101111011111001000101000010000101111001100011000011101012112222121111112122211222211221111112121212121112122212122112222121212211111111111111111111111", "positions_angstrom": [[2.625, 2.768, 12.132], [1.394, 6.51, 7.428], [8.62, 4.161, 5.171], [9.657, 7.661, 10.85], [8.257, 10.079, 8.711], [5.277, 7.773, 5.643], [3.845, 8.242, 6.211], [9.301, 0.424, 6.609], [5.471, 8.145, 10.219], [4.896, 7.31, 8.921], [1.675, 0.043, 8.796], [8.517, 4.153, 8.299], [9.757, 8.275, 7.342], [2.667, 0.768, 7.759], [7.629, 0.766, 9.758], [6.465, 4.029, 12.931], [5.92, 5.069, 14.052], [6.628, 7.547, 6.497], [3.953, 6.251, 9.762], [4.108, 2.37, 11.629], [4.461, 0.998, 12.487], [6.65, 9.499, 14.121], [4.367, 3.67, 6.214], [6.685, 8.818, 11.052], [0.062, 8.858, 11.439], [9.623, 6.327, 11.772], [9.015, 4.876, 11.388], [2.639, 8.104, 11.222], [2.022, 5.938, 6.046], [6.277, 7.185, 8.063], [8.778, 1.228, 10.762], [3.202, 4.806, 6.079], [3.911, 0.792, 6.749], [8.727, 9.536, 7.26], [5.221, 3.482, 12.05], [3.847, 7.892, 7.815], [1.637, 9.335, 11.576], [3.892, 2.138, 5.791], [4.679, 3.568, 7.803], [0.535, 7.675, 8.149], [0.061, 2.708, 6.34], [7.538, 4.783, 12.023], [7.195, 4.681, 5.841], [7.486, 8.92, 6.429], [1.434, 8.998, 8.393], [0.747, 5.16, 5.329], [8.113, 8.129, 10.696], [3.81, 9.864, 5.968], [10.397, 7.123, 9.513], [6.67, 2.091, 9.342], [6.598, 10.373, 10.66], [6.691, 0.628, 16.468], [7.202, 4.192, 7.379], [10.064, 4.243, 5.99], [4.417, 7.022, 14.956], [3.268, 6.608, 11.233], [5.148, 2.332, 8.731], [7.341, 6.294, 5.78], [0.371, 0.977, 8.595], [4.507, 5.88, 13.846], [1.962, 10.481, 10.418], [2.702, 7.331, 5.456], [9.688, 4.899, 7.442], [8.979, 2.593, 8.415], [5.714, 4.137, 5.363], [2.103, 5.59, 11.695], [4.15, 2.23, 10.017], [8.651, 4.729, 9.802], [9.943, 1.676, 7.464], [6.552, 8.748, 12.701], [5.21, 1.019, 7.745], [1.741, 9.822, 13.113], [9.971, 0.857, 23.829], [2.786, 1.246, 15.075], [9.651, 6.924, 19.721], [1.222, 3.25, 21.813], [2.974, 4.668, 22.294], [1.222, 2.005, 23.401], [8.227, 7.25, 23.404], [0.987, 10.238, 14.978], [6.474, 4.669, 22.294], [9.848, 0.333, 18.521], [7.469, 0.407, 14.01], [8.434, 3.317, 19.697], [4.94, 1.638, 18.716], [1.593, 4.167, 12.974], [7.933, 1.442, 19.012], [8.233, 8.499, 21.822], [7.326, 2.823, 13.586], [1.223, 5.778, 22.014], [9.974, 9.914, 22.307], [1.225, 8.499, 21.821], [1.09, 8.156, 19.549], [1.258, 10.006, 18.666], [9.978, 8.546, 23.784], [2.973, 8.548, 23.777], [8.223, 2.003, 23.399], [2.971, 3.3, 23.769], [4.548, 9.748, 17.964], [4.233, 8.514, 16.205], [9.972, 3.299, 23.774], [4.722, 0.529, 22.01], [2.865, 7.346, 19.669], [10.064, 4.364, 20.283], [6.479, 7.043, 19.679], [4.68, 4.219, 17.751], [4.595, 8.241, 19.586], [8.097, 8.2, 19.815], [4.725, 5.782, 22.006], [0.52, 4.596, 17.84], [6.471, 3.299, 23.765], [2.953, 4.582, 20.126], [2.971, 9.916, 22.303], [2.986, 0.634, 18.685], [2.978, 6.105, 23.822], [6.447, 4.122, 19.989], [8.225, 0.526, 22.015], [10.488, 0.632, 16.699], [7.131, 8.53, 15.351], [0.579, 7.309, 17.814], [2.973, 0.859, 23.825], [9.786, 9.561, 20.163], [1.221, 0.527, 22.016], [4.72, 3.256, 21.811], [6.472, 9.917, 22.303], [10.261, 2.156, 19.145], [6.475, 6.106, 23.822], [2.808, 2.056, 20.027], [8.229, 3.25, 21.813], [8.226, 5.779, 22.01], [4.512, 3.388, 19.635], [6.39, 0.364, 18.344], [4.721, 2.005, 23.395], [4.726, 7.252, 23.401], [9.974, 6.104, 23.827], [9.974, 4.665, 22.299], [6.481, 9.635, 20.053], [1.225, 7.251, 23.405], [2.129, 2.459, 17.638], [6.476, 8.548, 23.774], [3.304, 9.846, 20.203], [4.724, 8.504, 21.818], [6.47, 0.859, 23.823], [1.315, 3.491, 19.503], [10.061, 3.821, 12.128], [7.037, 1.846, 15.214], [4.443, 6.502, 12.359], [8.312, 9.34, 17.908], [4.241, 0.922, 14.216], [9.103, 1.751, 12.728], [9.89, 5.98, 18.119], [2.462, 9.204, 16.027], [8.498, 6.823, 17.052], [8.646, 8.426, 16.31], [0.047, 1.378, 14.23], [10.423, 2.79, 16.257], [6.359, 5.644, 17.96], [5.213, 2.22, 15.017], [8.432, 4.751, 18.29], [3.301, 3.418, 16.017], [3.353, 4.766, 14.094], [9.944, 8.894, 15.296], [5.061, 9.852, 14.638], [1.249, 3.836, 14.938], [4.868, 7.292, 17.692], [8.273, 2.774, 15.99]]}, "structure_after_r2SCAN": {"cell_angstrom": [10.5, 10.5, 29.0], "elements": "O O O Si O O Si O O Si Si Si O O Si Si O Si O Si O Si Si Si O O Si O Si O O O Si Si O O Si O O Si O O Si O O O O O O O O O O Si O Si Si O O Si O O O O O O O O Si O O O O O O O Hf Hf Hf Hf Hf Hf O Hf O Hf O O O O Hf O Hf O O O Hf O O Hf O O O O O O Hf Hf O O O O Hf Hf O O O O O O O O O O Hf O O O O O Hf Hf Hf Hf O Hf O Hf O O O O O Hf O Ge O O Ge Y Ge O O Ge O Y Y O O Y O O O O O O", "tags": "1001000010000011101111011111001000101000010000101111001100011000011101012112222121111112122211222211221111112121212121112122212122112222121212211111111111111111111111", "positions_angstrom": [[2.455, 2.725, 11.986], [1.394, 6.51, 7.428], [8.62, 4.161, 5.171], [9.619, 7.666, 10.815], [8.257, 10.079, 8.711], [5.277, 7.773, 5.643], [3.845, 8.242, 6.211], [9.301, 0.424, 6.609], [5.413, 8.184, 10.182], [4.896, 7.31, 8.921], [1.675, 0.043, 8.796], [8.517, 4.153, 8.299], [9.757, 8.275, 7.342], [2.667, 0.768, 7.759], [7.622, 0.768, 9.729], [6.285, 4.048, 12.789], [5.738, 5.019, 13.976], [6.628, 7.547, 6.497], [3.96, 6.199, 9.677], [3.959, 2.378, 11.518], [4.337, 1.011, 12.35], [6.465, 9.477, 13.971], [4.367, 3.67, 6.214], [6.656, 8.821, 10.98], [0.023, 8.868, 11.401], [9.533, 6.352, 11.77], [8.867, 4.93, 11.366], [2.562, 8.042, 11.075], [2.022, 5.938, 6.046], [6.277, 7.185, 8.063], [8.803, 1.215, 10.689], [3.202, 4.806, 6.079], [3.911, 0.792, 6.749], [8.727, 9.536, 7.26], [5.03, 3.548, 11.899], [3.847, 7.892, 7.815], [1.619, 9.291, 11.504], [3.892, 2.138, 5.791], [4.679, 3.568, 7.803], [0.535, 7.675, 8.149], [0.061, 2.708, 6.34], [7.368, 4.881, 11.953], [7.195, 4.681, 5.841], [7.486, 8.92, 6.429], [1.434, 8.998, 8.393], [0.747, 5.16, 5.329], [8.079, 8.13, 10.614], [3.81, 9.864, 5.968], [10.39, 7.11, 9.507], [6.657, 2.11, 9.359], [6.59, 10.386, 10.636], [6.508, 0.586, 16.227], [7.202, 4.192, 7.379], [10.064, 4.243, 5.99], [4.186, 6.978, 14.772], [3.176, 6.544, 11.089], [5.148, 2.332, 8.731], [7.341, 6.294, 5.78], [0.371, 0.977, 8.595], [4.332, 5.823, 13.698], [1.968, 10.473, 10.404], [2.702, 7.331, 5.456], [9.688, 4.899, 7.442], [8.979, 2.593, 8.415], [5.714, 4.137, 5.363], [1.988, 5.533, 11.491], [4.069, 2.192, 9.927], [8.569, 4.773, 9.777], [9.943, 1.676, 7.464], [6.452, 8.669, 12.592], [5.21, 1.019, 7.745], [1.786, 9.734, 13.04], [9.75, 0.795, 23.513], [2.619, 1.19, 14.97], [9.441, 6.859, 19.423], [1.001, 3.188, 21.497], [2.753, 4.605, 21.978], [1.001, 1.943, 23.084], [8.006, 7.187, 23.088], [0.81, 10.156, 14.807], [6.253, 4.606, 21.977], [9.616, 0.288, 18.258], [7.286, 0.374, 13.822], [8.219, 3.27, 19.386], [4.722, 1.608, 18.405], [1.42, 4.145, 12.791], [7.703, 1.394, 18.75], [8.012, 8.437, 21.505], [7.101, 2.786, 13.362], [1.002, 5.716, 21.697], [9.753, 9.851, 21.991], [1.004, 8.437, 21.504], [0.872, 8.125, 19.239], [1.031, 9.99, 18.418], [9.756, 8.484, 23.467], [2.752, 8.486, 23.461], [8.002, 1.94, 23.083], [2.75, 3.238, 23.453], [4.36, 9.709, 17.696], [4.026, 8.486, 15.983], [9.751, 3.236, 23.458], [4.501, 0.467, 21.694], [2.645, 7.311, 19.348], [9.846, 4.317, 19.97], [6.277, 6.981, 19.396], [4.46, 4.19, 17.47], [4.385, 8.188, 19.302], [7.886, 8.13, 19.515], [4.504, 5.72, 21.69], [0.323, 4.573, 17.55], [6.25, 3.237, 23.448], [2.729, 4.529, 19.817], [2.75, 9.854, 21.987], [2.775, 0.58, 18.381], [2.757, 6.043, 23.506], [6.228, 4.074, 19.681], [8.004, 0.464, 21.698], [10.287, 0.56, 16.454], [6.907, 8.494, 15.192], [0.344, 7.294, 17.505], [2.752, 0.797, 23.509], [9.568, 9.5, 19.87], [1.0, 0.465, 21.7], [4.499, 3.193, 21.494], [6.252, 9.854, 21.986], [10.021, 2.131, 18.82], [6.254, 6.043, 23.505], [2.597, 1.999, 19.727], [8.008, 3.188, 21.496], [8.004, 5.716, 21.694], [4.293, 3.34, 19.336], [6.167, 0.327, 18.089], [4.5, 1.943, 23.078], [4.505, 7.19, 23.084], [9.753, 6.041, 23.51], [9.754, 4.603, 21.982], [6.273, 9.571, 19.762], [1.004, 7.188, 23.089], [1.881, 2.424, 17.376], [6.255, 8.485, 23.458], [3.095, 9.799, 19.895], [4.503, 8.442, 21.502], [6.25, 0.797, 23.507], [1.096, 3.436, 19.207], [9.875, 3.833, 12.072], [6.834, 1.814, 14.987], [4.338, 6.442, 12.218], [8.125, 9.278, 17.633], [4.04, 0.887, 14.055], [8.954, 1.747, 12.648], [9.678, 5.933, 17.818], [2.25, 9.17, 15.916], [8.298, 6.753, 16.755], [8.463, 8.365, 16.058], [-0.034, 1.311, 14.019], [10.259, 2.739, 16.04], [6.15, 5.587, 17.672], [5.019, 2.194, 14.834], [8.223, 4.688, 17.977], [3.094, 3.403, 15.798], [3.164, 4.727, 13.903], [9.73, 8.832, 15.004], [4.864, 9.813, 14.433], [1.058, 3.8, 14.725], [4.683, 7.252, 17.436], [8.115, 2.712, 15.716]]}, "run_times": ["melt and quench of 2 cells with the learned potential PET-MAD, 64 runs (166 atoms): 2,985 to 5,822 s each on 4 vCPUs (AMD EPYC, Intel Xeon).", "r²SCAN relaxation, 128 runs (166 atoms): 103 to 894 s each on 16 vCPUs (AMD EPYC, Intel Xeon).", "HSE06 single point, 4 runs (166 atoms): 470 to 863 s each on 16 vCPUs (AMD EPYC, Intel Xeon)."]}